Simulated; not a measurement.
{"formula": "BaSr2Zn", "space_group": "I4/mmm", "property": "relaxed structure and formation energy", "method": {"name": "r²SCAN", "program": "dft", "known_error": "On alloys and other crystals with few anions or none in our tests, it missed measured formation enthalpies by 0.05 eV per atom and volumes by 1.5% on average. Its competing phases and elements may have used any of our builds. Put on one zero, their energies agreed within 0.13 meV per atom in nine of ten, but about one magnetic run in fifty ended in another state."}, "notes": ["A learned potential took the relaxation's first steps, and DFT finished it. No distortion of lower symmetry was looked for, except any that an order of spins or orbitals brings, so the crystal may be unstable against one.", "The states at the Fermi level are averaged over about 0.1 eV.", "A label such as Sr1 counts that element's sites, in the structure's order."], "values": {"formation_energy_eV_per_atom": null, "cohesive_energy_eV_per_atom": 1.87, "band_gap_eV": 0.0, "states_at_fermi_level_per_eV_per_atom": 0.68, "unenhanced_sommerfeld_coefficient_mJ_per_K2_per_mol_of_atoms": 1.59, "density_g_per_cm3": 3.52, "volume_Å3_per_atom": 44.59, "magnetic_order": "antiferromagnetic", "kind_of_order_is_decided_in_this_method": true, "net_moment_μB_per_formula_unit": 0.0, "dimensions_of_bonding": 3, "is_polar": false, "nearest_neighbours_Å": {"Sr–Zn": 3.44, "Ba–Zn": 3.47, "Sr–Sr": 4.09}, "neighbours": {"Ba": "4 Zn at 3.47 Å and 9 Sr (1 at 3.79, 4 at 4.09 and 4 at 4.47 Å)", "Sr1": "8 Sr (4 at 4.09 and 4 at 4.51 Å) and 4 Ba at 4.47 Å [cuboctahedron]", "Sr2": "4 Zn at 3.44 Å, 5 Ba (1 at 3.79 and 4 at 4.09 Å) and 4 Sr at 4.51 Å", "Zn": "4 Sr at 3.44 Å and 4 Ba at 3.47 Å"}, "energy_above_hull_meV_per_atom": null}, "structure": {"cell": {"a": 5.783, "c": 21.329}, "sites": [["Ba", "4e", 0, 0, 0.1601], ["Sr", "4c", 0, 0.5, 0], ["Sr", "4e", 0, 0, 0.3376], ["Zn", "4d", 0, 0.5, 0.25]], "relaxed_in": "r²SCAN", "before_relaxation": {"source": "a calculated one from the Alexandria database", "space_group": "I4/mmm", "cell": {"a": 5.79, "c": 21.003}, "sites": [["Ba", "4e", 0, 0, 0.1565], ["Sr", "4c", 0, 0.5, 0], ["Sr", "4e", 0, 0, 0.3397], ["Zn", "4d", 0, 0.5, 0.25]]}}, "notes_on_the_results": {"notes": ["The energy above the hull has no value, since the competing phases weren't searched for spins that no one atom holds, which could lower them too. Nor were the elements, so the formation energy, which such spins could change by much of its size, has no value either.", "The spin density's absolute value adds up to 1.11 μB per formula unit, and the moments within atomic spheres, without their signs, to 0.02. Before it's relaxed, this state lies 5.4 meV per atom below the one without spin, and 5.0 on a finer k-mesh. Another pattern of the spins is too close in energy to rank, so the pattern is in doubt, and with it the bands near the Fermi level. DFT often gives a metal weak moments that the real one lacks, so this one's may not be real."]}, "run_times": {"relaxation_and_ground_state": ["The learned potential PET-MAD, first guess at the structure, which DFT may not use (8 atoms): 13 s on 4 vCPUs (AMD EPYC).", "r²SCAN single point, 7 runs: from 9 s (8 atoms, 100 k-points, light settings) to 53 s (16 atoms, 50 k-points, spin-polarised, light settings) on 4 vCPUs, summing to 2.9 min.", "r²SCAN single point (16 atoms, 64 k-points, spin-polarised, light settings): 22 s on 16 vCPUs (Intel Xeon).", "r²SCAN relaxation, 2 runs (8 atoms, 5 steps): 9 s (147 k-points) and 10 s (243 k-points) on 16 vCPUs (AMD EPYC).", "r²SCAN single point, 26 runs: from 7 s (8 atoms, 72 k-points, light settings) to 10 min (8 atoms, 576 k-points, spin-polarised) on 4 vCPUs (Intel Xeon), summing to 58 min.", "r²SCAN relaxation (8 atoms, 288 k-points, spin-polarised, 5 steps): 5.9 min on 4 vCPUs (Intel Xeon).", "r²SCAN single point with band energies (8 atoms, 288 k-points, bands at 65 k-points, spin-polarised): 6.6 min on 4 vCPUs (Intel Xeon).", "Together these used 5.1 vCPU-hours."]}}